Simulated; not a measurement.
{"material": "amorphous Hf₀.₇Be₀.₃O₁.₇ on 4H-SiC", "family": "amorphous insulators on GaN and silicon carbide", "design": {"channel": "4H-SiC", "host": "Hf", "guest": "Be", "share": 0.3, "nitrogen": 0}, "what": "one cell of amorphous Hf₀.₇Be₀.₃O₁.₇", "formula": "Be12Hf28O68", "method": "Quenched from the melt with the learned potential PET-MAD, which also gave the vibrations, and relaxed with its cell in r²SCAN (our DFT code). The gap with vibrations is from one snapshot, so its difference from the gap at rest is noisy. A gap is at Γ. It passes over one filled level for every 20 anions, and up to as many empty ones that are spread over fewer than ten atoms. The optical permittivity is from r²SCAN in VASP.", "check_against_measurements": {"summary": "Barriers for holes were compared with 18 photoemission values from three groups, mostly of simple oxides on GaN. A change of insulator within one group's values was 0.63 eV off, against 1.03 eV for predicting no change, but among the metal oxides alone it was hardly better than predicting no change. Barriers for electrons failed the same check (1.6 eV off, no better than no change), and oxynitrides, the interface's own dipole and the other properties are unchecked.", "properties": {"barrier for holes": {"bar": "missed, with an error in a change of 0.63 eV, where 0.5 was allowed and predicting no change gives 1.03", "least_change_taken_as_resolved": "0.65 eV"}}, "failed": {"barrier for electrons": "an error in a change of 1.63 eV, against a bar of 0.50 and 1.60 for predicting no change"}}, "known_limit": "Against 12 measured cases on GaN and SiC, ten of this method's conduction edges were within about 0.8 eV, as often high as low. MgO's was about 3 eV too low, and that of an oxide of Al and Ti 1.5 eV too high. So a change in the barrier for electrons between insulators was no better than predicting none.", "caveats": ["By our own rule, a cell is partly crystallised if its cations' strongest Bragg peak is over half a perfect crystal's. Glassy ones have 0.15 to 0.4 of it, and some lie between.", "The hybrid's gaps of these glasses can miss those of real films by about 2 eV either way. Silica's is 9.9 eV against a measured 8.9 (Afanas'ev and Stesmans, 2000), and MgO's barriers on GaN are 2.3 eV for holes and 0.1 for electrons, against a measured 1.2 and 2.8 (Supardan and colleagues, 2019)."], "quench_ps": 14.7, "partly_crystallised": false, "density_g_cm3": 8.281, "optical_permittivity_zz": 4.002, "gap_ev": {"r2scan": 4.677, "hse06": 5.805, "dielectric_dependent_pbe0": 6.569, "dielectric_dependent_pbe0_with_vibrations": 6.443}, "cations": {"Be": {"anions_around": 3.583, "median_bond_angstrom": 1.597}, "Hf": {"anions_around": 6.357, "median_bond_angstrom": 2.104}}, "largest_force_left_ev_angstrom": 0.021, "structure_from_learned_potential": {"lattice_angstrom": [[10.758, 0.0, 0.0], [0.0, 10.758, 0.0], [0.0, 0.0, 10.758]], "sites_fractional": [["Hf", 0.7054, 0.0911, 0.5845], ["O", 0.6163, 0.1576, 0.4335], ["O", 0.8656, 0.0353, 0.0537], ["Hf", 0.9498, 0.2699, 0.4817], ["Be", 0.2942, 0.9034, 0.5722], ["Hf", 0.1717, 0.3595, 0.8941], ["O", 0.9983, 0.5304, 0.2543], ["Hf", 0.3139, 0.5853, 0.6368], ["Hf", 0.5343, 0.3192, 0.4873], ["O", 0.2911, 0.9234, 0.0857], ["Be", 0.3622, 0.0851, 0.3189], ["O", 0.072, 0.522, 0.9777], ["O", 0.5363, 0.4502, 0.8315], ["Be", 0.2707, 0.0553, 0.7578], ["Hf", 0.3846, 0.0574, 0.0073], ["Be", 0.4479, 0.2673, 0.222], ["Hf", 0.9591, 0.5448, 0.6756], ["O", 0.6142, 0.4784, 0.5843], ["Hf", 0.6945, 0.3675, 0.2151], ["O", 0.0355, 0.8567, 0.5661], ["O", 0.4407, 0.8976, 0.5521], ["O", 0.0416, 0.3883, 0.75], ["O", 0.5681, 0.6665, 0.4386], ["Hf", 0.0442, 0.0621, 0.9661], ["O", 0.9168, 0.4614, 0.5045], ["O", 0.9534, 0.9091, 0.2979], ["Be", 0.6057, 0.9449, 0.1763], ["O", 0.6546, 0.7792, 0.722], ["O", 0.4831, 0.5944, 0.112], ["O", 0.2906, 0.7031, 0.9241], ["O", 0.1381, 0.3583, 0.4639], ["O", 0.814, 0.4775, 0.7906], ["O", 0.6152, 0.6491, 0.9277], ["O", 0.8395, 0.7096, 0.3853], ["Hf", 0.8719, 0.292, 0.8092], ["O", 0.0372, 0.1691, 0.3507], ["O", 0.2597, 0.7773, 0.6373], ["O", 0.2369, 0.9988, 0.3355], ["O", 0.6302, 0.0058, 0.7508], ["Hf", 0.4869, 0.8564, 0.7259], ["O", 0.6187, 0.8039, 0.2134], ["O", 0.9961, 0.2837, 0.9628], ["O", 0.125, 0.5962, 0.5764], ["Hf", 0.8905, 0.083, 0.239], ["Hf", 0.0303, 0.0156, 0.6756], ["O", 0.0887, 0.0889, 0.1532], ["O", 0.6842, 0.9144, 0.488], ["Hf", 0.1497, 0.5352, 0.3872], ["O", 0.7879, 0.4826, 0.0868], ["Be", 0.1288, 0.0817, 0.2931], ["O", 0.2697, 0.5298, 0.238], ["O", 0.8425, 0.9514, 0.6559], ["Be", 0.7456, 0.8888, 0.7573], ["O", 0.501, 0.1799, 0.9144], ["O", 0.4778, 0.3863, 0.3069], ["Hf", 0.7378, 0.5553, 0.4564], ["O", 0.5805, 0.222, 0.1893], ["O", 0.6577, 0.5512, 0.2653], ["O", 0.7384, 0.2392, 0.9176], ["O", 0.8223, 0.2384, 0.63], ["O", 0.0408, 0.6959, 0.7617], ["O", 0.1452, 0.3408, 0.1443], ["Hf", 0.6574, 0.5864, 0.7444], ["O", 0.1207, 0.7232, 0.3563], ["O", 0.3731, 0.1901, 0.4292], ["O", 0.4895, 0.0062, 0.291], ["O", 0.0607, 0.1808, 0.6001], ["O", 0.3321, 0.5602, 0.4557], ["Hf", 0.87, 0.8777, 0.4717], ["Hf", 0.422, 0.5725, 0.9327], ["Hf", 0.2471, 0.2327, 0.5569], ["Hf", 0.6773, 0.6574, 0.1014], ["O", 0.7198, 0.3684, 0.3992], ["O", 0.8561, 0.0812, 0.45], ["Be", 0.113, 0.7462, 0.631], ["Hf", 0.236, 0.8362, 0.2375], ["O", 0.8619, 0.2782, 0.2066], ["Be", 0.6038, 0.1087, 0.2956], ["O", 0.7126, 0.0298, 0.239], ["Be", 0.1979, 0.2045, 0.125], ["O", 0.4579, 0.6615, 0.7357], ["O", 0.8026, 0.6391, 0.6177], ["O", 0.3819, 0.9784, 0.8275], ["Be", 0.8703, 0.8752, 0.9999], ["Hf", 0.4511, 0.5793, 0.2997], ["O", 0.3394, 0.1767, 0.1836], ["Hf", 0.112, 0.7097, 0.9389], ["O", 0.1131, 0.7421, 0.1253], ["O", 0.7703, 0.8973, 0.8988], ["O", 0.3848, 0.762, 0.3068], ["O", 0.1469, 0.0021, 0.8163], ["O", 0.2177, 0.1759, 0.9778], ["O", 0.3809, 0.369, 0.5979], ["O", 0.558, 0.9853, 0.045], ["Hf", 0.9679, 0.4135, 0.1052], ["O", 0.0117, 0.8753, 0.9569], ["O", 0.279, 0.2185, 0.755], ["O", 0.9353, 0.1071, 0.8158], ["Hf", 0.4596, 0.294, 0.7779], ["Hf", 0.9641, 0.721, 0.2397], ["Be", 0.25, 0.4386, 0.1336], ["O", 0.8452, 0.7519, 0.0923], ["O", 0.3219, 0.4239, 0.0095], ["O", 0.5695, 0.2217, 0.6515], ["Hf", 0.5427, 0.8443, 0.3912], ["O", 0.2821, 0.4803, 0.7904], ["O", 0.2411, 0.0316, 0.6093], ["Hf", 0.6846, 0.065, 0.9323]]}, "structure_after_r2scan": {"lattice_angstrom": [[10.737, 0.095, -0.108], [0.095, 10.507, -0.009], [-0.108, -0.009, 11.01]], "sites_fractional": [["Hf", 0.7009, 0.0941, 0.5832], ["O", 0.6157, 0.173, 0.4316], ["O", 0.8609, 0.0347, 0.0525], ["Hf", 0.9389, 0.2741, 0.4786], ["Be", 0.2947, 0.9036, 0.5722], ["Hf", 0.1743, 0.3586, 0.8957], ["O", 0.0015, 0.5245, 0.2527], ["Hf", 0.3147, 0.5756, 0.6362], ["Hf", 0.5111, 0.3216, 0.4913], ["O", 0.2965, 0.9188, 0.0912], ["Be", 0.358, 0.0934, 0.3227], ["O", 0.0703, 0.5249, 0.9754], ["O", 0.5393, 0.4464, 0.8262], ["Be", 0.2678, 0.0526, 0.765], ["Hf", 0.3878, 0.0508, 0.01], ["Be", 0.4537, 0.2707, 0.217], ["Hf", 0.9619, 0.5511, 0.6792], ["O", 0.6176, 0.4695, 0.5737], ["Hf", 0.7015, 0.3677, 0.2149], ["O", 0.035, 0.8542, 0.5661], ["O", 0.4402, 0.9011, 0.5516], ["O", 0.044, 0.3891, 0.7517], ["O", 0.5703, 0.6664, 0.4359], ["Hf", 0.0424, 0.0643, 0.9664], ["O", 0.9224, 0.4674, 0.516], ["O", 0.9579, 0.9091, 0.2992], ["Be", 0.6118, 0.9419, 0.1766], ["O", 0.6523, 0.7778, 0.7225], ["O", 0.4868, 0.5871, 0.1117], ["O", 0.2945, 0.7054, 0.9272], ["O", 0.1332, 0.3556, 0.465], ["O", 0.8175, 0.484, 0.7915], ["O", 0.611, 0.6505, 0.927], ["O", 0.8433, 0.7088, 0.385], ["Hf", 0.8723, 0.2927, 0.8039], ["O", 0.0246, 0.1773, 0.3439], ["O", 0.2643, 0.7772, 0.636], ["O", 0.2326, 0.008, 0.337], ["O", 0.6291, 0.0081, 0.7482], ["Hf", 0.4838, 0.856, 0.7235], ["O", 0.6128, 0.8009, 0.2175], ["O", 0.998, 0.2818, 0.9577], ["O", 0.1294, 0.5949, 0.5763], ["Hf", 0.8872, 0.0813, 0.234], ["Hf", 0.0273, 0.0111, 0.681], ["O", 0.0903, 0.0885, 0.1527], ["O", 0.6827, 0.9162, 0.4875], ["Hf", 0.1569, 0.5322, 0.3857], ["O", 0.7867, 0.4888, 0.087], ["Be", 0.123, 0.0919, 0.2917], ["O", 0.2747, 0.5242, 0.2397], ["O", 0.8401, 0.9503, 0.6547], ["Be", 0.7427, 0.891, 0.7552], ["O", 0.5015, 0.1764, 0.9169], ["O", 0.4871, 0.3832, 0.3112], ["Hf", 0.7454, 0.5524, 0.4552], ["O", 0.5847, 0.2224, 0.1849], ["O", 0.6612, 0.5514, 0.2673], ["O", 0.7371, 0.2426, 0.9057], ["O", 0.8159, 0.2418, 0.6298], ["O", 0.0519, 0.7007, 0.7617], ["O", 0.1464, 0.3415, 0.1372], ["Hf", 0.6564, 0.584, 0.7401], ["O", 0.1224, 0.7203, 0.3545], ["O", 0.3619, 0.194, 0.4382], ["O", 0.4867, 0.015, 0.2982], ["O", 0.0521, 0.1755, 0.5989], ["O", 0.3401, 0.5524, 0.4564], ["Hf", 0.8706, 0.8809, 0.4706], ["Hf", 0.4258, 0.5711, 0.9324], ["Hf", 0.2357, 0.2295, 0.566], ["Hf", 0.6742, 0.6573, 0.0996], ["O", 0.7688, 0.3643, 0.3837], ["O", 0.8523, 0.0822, 0.4503], ["Be", 0.1195, 0.7453, 0.6308], ["Hf", 0.2292, 0.842, 0.2398], ["O", 0.8614, 0.2714, 0.1776], ["Be", 0.6036, 0.1122, 0.2985], ["O", 0.7119, 0.0262, 0.2459], ["Be", 0.2019, 0.2027, 0.1238], ["O", 0.4576, 0.6582, 0.7312], ["O", 0.7994, 0.6408, 0.6165], ["O", 0.3821, 0.9743, 0.8328], ["Be", 0.8671, 0.8755, 0.9994], ["Hf", 0.4553, 0.5817, 0.2974], ["O", 0.341, 0.1824, 0.1879], ["Hf", 0.1154, 0.712, 0.9415], ["O", 0.1103, 0.7429, 0.1266], ["O", 0.7704, 0.8954, 0.8941], ["O", 0.3798, 0.7645, 0.309], ["O", 0.1457, 0.9994, 0.8217], ["O", 0.2209, 0.1708, 0.9817], ["O", 0.3681, 0.3704, 0.6085], ["O", 0.5649, 0.9825, 0.0478], ["Hf", 0.968, 0.4126, 0.1002], ["O", 0.0082, 0.8748, 0.9583], ["O", 0.274, 0.2163, 0.7621], ["O", 0.932, 0.1034, 0.8157], ["Hf", 0.4571, 0.2893, 0.7802], ["Hf", 0.9625, 0.7191, 0.2391], ["Be", 0.2528, 0.4384, 0.1318], ["O", 0.841, 0.7569, 0.0957], ["O", 0.3241, 0.4228, 0.0117], ["O", 0.5564, 0.2174, 0.6484], ["Hf", 0.5396, 0.8484, 0.393], ["O", 0.2874, 0.4788, 0.7963], ["O", 0.2394, 0.03, 0.6183], ["Hf", 0.6835, 0.0665, 0.9297]]}, "run_times": ["r²SCAN and HSE06 on the channel's crystal in our DFT code (8 atoms): 8 s on 16 vCPUs (Intel Xeon).", "melt, quench and vibrations of the glass with PET-MAD, 6 runs (108 atoms): 2,581 to 4,138 s each on 4 vCPUs (AMD EPYC).", "r²SCAN relaxation of the glass in our DFT code, 6 runs (108 atoms): 266 to 972 s each on 16 vCPUs (Intel Xeon).", "levels of the glass in our DFT code, once with HSE06 and twice with dielectric-dependent PBE0, 6 runs (108 atoms): 531 to 911 s each on 16 vCPUs (Intel Xeon).", "melt and quench of the insulator on the channel with PET-MAD, 10 runs (280 atoms): 1,259 to 2,090 s each on 16 vCPUs (AMD EPYC).", "r²SCAN relaxation of the stack in our DFT code, 10 runs (376 atoms): 280 to 562 s each on 16 vCPUs (Intel Xeon)."]}